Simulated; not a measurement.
{"formula": "Np2O2S", "space_group": "P-3m1", "property": "magnetic ground state among collinear orders", "method": {"name": "r²SCAN", "program": "dft", "known_error": "On compounds of Ce, Yb and the actinides in our tests, it told rightly whether a magnet has a net moment or is an antiferromagnet in 29 of 41, and gave moments to 30 of 43 that have no magnetic order."}, "notes": ["The moments are spins alone, and a site's is that within a sphere whose radius is about 0.4 of its atom's shortest bond.", "The values with spin–orbit coupling rest on a further run, with no atom moved and the spins started along c. All the others leave it out. A small change in an actinide's spin doesn't show that the coupling matters little.", "A partly filled 5f shell has several states in r²SCAN, and a calculation can end in one that is up to 0.1 eV per atom above the lowest, with another gap and another ranking of the magnetic orders.", "The moments on neptunium are the spins alone, without the orbital moment, which opposes the spin and is usually as large or larger. The real moments on neptunium, and their order, may be quite different, or they may vanish.", "The fillings of the 5f orbitals in these states weren't compared, so some of the difference between them may not be a coupling of the spins.", "r²SCAN puts the filled 5f levels of neptunium too high and the empty ones too low, so the real gap may be much wider than r²SCAN's, as it was by 1.5 to 2 eV in our tests of three dioxides.", "With spin–orbit coupling a gap in r²SCAN is usually too narrow, so it needn't be nearer the real one than the gap without."], "caution": "Some of these results are doubtful; see the notes after them.", "structure": {"cell": {"a": 3.927, "c": 6.839}, "sites": [["Np", "2d", "1/3", "2/3", 0.2783], ["O", "2d", "1/3", "2/3", 0.6272], ["S", "1a", 0, 0, 0]], "relaxed_in": "r²SCAN", "starting_structure": "a calculated one from the Materials Project"}, "values": {"magnetic_order": "antiferromagnetic", "kind_of_order_is_decided_in_this_method": true, "net_moment_μB_per_formula_unit": 0.0, "site_moments_μB": {"Np": [3.27, -3.27]}, "with_spin_orbit": {"sizes_of_spin_moments_μB": {"Np": 3.12}}, "without_it_on_the_same_k_points": {"sizes_of_spin_moments_μB": {"Np": 3.27}}, "list_of_orders_from_another_structure_or_filling": [{"order": "the ground state's order (spins opposed in 1/3 of the Np–Np pairs at 3.75 Å, 1/3 at 4.38 Å and all at 5.93 Å)", "energy_meV_per_magnetic_atom": -223}, {"order": "spins opposed in 1/3 of the Np–Np pairs at 3.75 Å, 2/3 at 4.38 Å and none at 5.93 Å", "energy_meV_per_magnetic_atom": -211}, {"order": "spins opposed in 2/3 of the Np–Np pairs at 3.75 Å, 2/3 at 4.38 Å and none at 5.93 Å", "energy_meV_per_magnetic_atom": -202}, {"order": "spins opposed in all of the Np–Np pairs at 3.75 Å, none at 4.38 Å and none at 5.93 Å", "energy_meV_per_magnetic_atom": -167}, {"order": "parallel spins", "energy_meV_per_magnetic_atom": 0}]}, "ground_state": {"method": "r²SCAN", "program": "dft", "energy_above_hull_meV_per_atom": 0}, "notes_on_the_results": {"notes": ["By their coarse meshes of k-points, the list's energies can be several meV off.", "The runs in the list of orders had another structure, spin state or filling of the orbitals than the ground state, so their energies don't measure the coupling of its spins.", "Spins are opposed in 1/3 of the Np–Np pairs at 3.79 Å and in 2/3 at 3.93 Å. The spins form (100) layers 1.1 to 2.3 Å apart, two up and two down. The pairs that S bridges at over 140° are Np–S–Np at 5.92 Å (180°), all opposed.", "This is the lowest state found from eight collinear starts. The list's distances and energies, per Np, are from rougher runs with fewer k-points, on the structure to which parallel spins first relaxed. With the two compared states relaxed and with the full k-points, this state lies 164 meV per Np below parallel spins. The list leaves out further states, from −80 up. In the list, the state at −167 is a metal.", "Parallel spins gain 79 meV per Np by a distortion that changes the crystal's symmetry, to which an opposed order led, and the comparison allows for that. Much of that gain may come from another filling of the f orbitals, and not from the atoms' moves.", "In its magnetic order, a distortion strains the crystal by up to 0.5% and shifts atoms by up to 0.03 Å, which is averaged out in the structure that is given. Before that averaging, Np has 4 O (2 at 2.34 and 2 at 2.39 Å)."]}}